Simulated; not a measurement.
{"material": "amorphous SiO₂/largely crystalline HfO₂ with an oxide layer of 50% Al and 50% W", "family": "dipole layers between amorphous silica and largely crystalline hafnia", "design": {"dopant": "Al", "codopant": "W", "share": 50}, "added_cations_1e14_per_cm2": {"Al": 3.63, "W": 3.63}, "method": "Learned potentials made this structure. NEP89 quenched the two films, and PET-MAD relaxed them, and then, with every mass set to 25 u, melted the middle of the stack at 5000 K, held it at 3200 K for 4.5 ps, cooled it to 1400 K in 9 ps and then to 100 K, and relaxed it. r²SCAN at 500 eV (PAW, Γ point, dipole correction) then relaxed it for up to 12 steps, towards 0.12 eV/Å. Atoms tagged 0 stayed where the potentials put them, and those tagged 2 moved as one body. The undoped stacks' and crystalline oxides' values were calculated beforehand in the DFT code, with the same PAW files. A threshold shift is the vacuum step of a blank, which is the same stack with a layer of HfO₂, less this stack's.", "check_against_measurements": "This method missed its check: for six elements, differences between mean shifts were 0.32 V off, where 0.25 was allowed and predicting no change gives 0.44. That supports a large change's direction, and not its size. The other quantities are unchecked. Measured with Al alone, in other stacks: +40 mV for each 10¹⁴/cm² (Suarez-Segovia et al., IEEE Electron Device Letters), and +0.12 V for 0.56 nm of its oxide (Zheng et al., IEEE Transactions on Electron Devices, 2022). No measured shift was compared for W.", "limits": "There is no silicon channel, gate metal or fixed charge, and the layer was put at the interface by hand. The potentials have no explicit long-range electrostatics. PET-MAD's energies favour large dipoles more than r²SCAN's do, so it probably exaggerates differences between layers. The slab's free faces can set its gap. The melt's height is fixed by an assumed volume for each oxide, which the added thickness mostly repeats.", "note": "This is one small glass. Its step scatters from glass to glass by 0.6 to 1.2 V, depending on the layer, so only the mean of many is a prediction. A state's shares are as the DFT code divides it among the atoms, and another division would give other shares.", "zero_of_the_shifts": "The blank only adds HfO₂ to HfO₂, which should shift nothing, yet its vacuum step lies 0.26 ± 0.05 V from that of the stack with no layer, for an unknown cause. So the zero of these shifts is unsure by about that much, and those from the blank were mostly more negative than the measured ones.", "threshold_shift_of_all_cells_V": {"mean": 0.095, "standard_error": 0.073, "cells": 124, "mean_from_the_stack_with_no_layer": 0.362}, "r2SCAN": {"vacuum_step_hafnia_less_silica_eV": -0.026, "slab_gap_eV": 2.53, "highest_filled_state_shares": {"O": 0.96, "Si": 0.0, "Hf": 0.04, "Al": 0.0, "W": 0.0}, "lowest_empty_state_shares": {"O": 0.41, "Si": 0.01, "Hf": 0.05, "Al": 0.0, "W": 0.53}, "threshold_shift_V": -1.902, "largest_force_left_eV_per_angstrom": 0.106, "dopants": {"Al": {"effective_coordination_number": 4.17, "oxygen_bond_angstrom": 1.79, "share_of_its_oxygens_on_Si": 0.36, "share_of_its_oxygens_on_Hf": 0.29}, "W": {"effective_coordination_number": 4.27, "oxygen_bond_angstrom": 1.819, "share_of_its_oxygens_on_Si": 0.11, "share_of_its_oxygens_on_Hf": 0.58}}, "Si_O_Si_bridges": 44, "oxygens_on_one_Si": 7, "O_O_bonds": 0}, "structure_from_the_learned_potentials": {"cell_angstrom": [10.5, 10.5, 30.0], "elements": "O O O O Si O O Si Si Si O O Si O O O O Si Si O O O O O Si Si O Si O O O O O Si Si Si O Si Si Si Si O O O O O O Si O O O O O O O O O O Si Si Si O O Si O O Si O O O Si O O O O O Hf O O Hf O O O O Hf O O O O O O O Hf O Hf O Hf O O Hf O O Hf Hf Hf Hf O Hf Hf O O Hf O O Hf O O O O O O Hf Hf O Hf O O O O O Hf Hf Hf O O Hf O Hf O O Hf O O O O Al O O W O W Al O O O O O O O O O O Al O Al O W O O W", "tags": "10110100000110001001000101100101011111111000110110010101111011101001000121111222212212211111221112221112111221121212212121112112121222221221122211111111111111111111111111", "positions_angstrom": [[1.68, 6.531, 10.733], [8.428, 9.501, 7.553], [1.241, 2.401, 9.76], [1.574, 5.898, 13.227], [6.46, 1.243, 6.076], [8.883, 4.825, 12.578], [7.334, 5.438, 5.793], [0.918, 10.482, 6.59], [5.293, 10.36, 8.321], [8.407, 6.592, 6.252], [3.147, 2.494, 6.159], [5.885, 2.641, 12.164], [6.061, 9.16, 10.748], [2.041, 4.934, 6.13], [6.105, 4.55, 8.043], [6.341, 0.931, 7.669], [5.237, 10.306, 9.918], [0.314, 2.493, 8.403], [7.405, 8.448, 8.248], [1.812, 9.53, 10.181], [0.814, 1.424, 7.313], [8.409, 8.034, 5.421], [5.873, 8.886, 7.86], [4.729, 5.207, 10.279], [0.693, 5.272, 6.997], [4.787, 10.353, 13.193], [7.092, 7.335, 17.156], [3.574, 0.929, 6.205], [9.287, 2.164, 8.796], [5.342, 2.689, 9.654], [3.861, 0.274, 7.68], [3.557, 10.307, 12.136], [2.281, 0.068, 5.692], [0.439, 9.318, 9.344], [2.181, 6.98, 12.201], [2.033, 4.341, 13.404], [6.272, 5.972, 12.319], [0.471, 6.397, 9.695], [8.991, 1.284, 10.094], [9.025, 4.23, 11.129], [2.068, 9.91, 11.733], [7.872, 6.982, 7.744], [10.147, 10.115, 5.642], [5.003, 0.852, 5.406], [6.048, 9.739, 12.302], [10.254, 7.869, 9.633], [0.218, 3.897, 7.662], [6.528, 2.582, 10.755], [1.204, 0.789, 11.953], [9.927, 5.966, 6.226], [1.153, 6.205, 8.225], [5.289, 7.76, 10.61], [7.592, 0.254, 5.416], [1.714, 8.523, 12.547], [3.555, 4.084, 8.17], [7.464, 1.219, 10.528], [3.76, 6.758, 12.29], [7.628, 3.792, 10.464], [0.883, 2.24, 11.348], [6.264, 4.364, 6.411], [5.052, 6.362, 11.389], [9.878, 10.447, 9.966], [9.965, 5.155, 10.158], [4.898, 4.13, 9.084], [9.686, 2.456, 11.25], [6.743, 2.852, 5.962], [3.355, 4.049, 6.544], [4.799, 1.235, 14.013], [0.94, 9.397, 7.794], [4.732, 4.597, 5.856], [8.635, 9.6, 5.944], [7.438, 8.807, 9.879], [4.576, 9.485, 22.778], [6.3, 7.367, 19.987], [0.556, 7.509, 20.722], [6.395, 4.413, 20.022], [1.256, 5.817, 16.645], [7.345, 0.739, 24.538], [2.047, 9.483, 22.572], [0.805, 2.486, 24.16], [7.345, 7.741, 24.55], [9.028, 5.98, 19.033], [7.345, 4.234, 24.544], [4.902, 4.239, 24.586], [4.638, 0.776, 18.826], [4.902, 7.733, 24.589], [4.58, 2.488, 22.773], [7.978, 6.725, 14.525], [5.267, 2.113, 20.275], [8.623, 4.104, 20.917], [0.815, 4.308, 20.184], [2.701, 0.776, 19.225], [6.05, 2.486, 24.167], [9.824, 9.485, 22.781], [4.577, 3.91, 19.56], [3.892, 8.377, 17.395], [7.341, 2.387, 20.396], [4.903, 0.738, 24.589], [7.296, 5.994, 22.589], [6.049, 9.485, 24.17], [0.716, 9.343, 18.308], [4.654, 5.705, 18.359], [8.32, 0.645, 17.522], [0.8, 5.986, 24.163], [9.814, 4.118, 19.056], [1.625, 0.393, 17.628], [8.215, 0.662, 20.994], [3.462, 7.736, 23.058], [6.044, 5.987, 24.17], [3.354, 4.522, 20.892], [0.307, 4.198, 17.296], [8.709, 7.737, 23.071], [6.577, 4.39, 16.944], [7.295, 9.487, 22.585], [7.625, 5.98, 20.508], [4.579, 5.988, 22.77], [10.157, 4.24, 24.591], [5.146, 9.547, 19.769], [2.098, 7.739, 24.536], [3.967, 0.405, 16.87], [9.825, 5.989, 22.777], [1.79, 6.008, 20.521], [7.263, 9.446, 20.313], [2.02, 2.095, 16.304], [3.465, 4.237, 23.055], [3.379, 7.387, 20.713], [2.995, 4.928, 16.639], [2.052, 2.488, 22.572], [5.076, 6.312, 15.481], [2.098, 4.233, 24.529], [4.539, 7.674, 19.227], [3.467, 0.736, 23.055], [8.713, 4.238, 23.07], [10.158, 0.737, 24.589], [9.828, 2.49, 22.777], [0.804, 9.483, 24.162], [8.534, 7.85, 20.906], [8.715, 0.737, 23.067], [2.098, 0.734, 24.526], [8.371, 9.497, 15.983], [10.119, 7.893, 19.093], [2.049, 5.992, 22.576], [10.156, 7.734, 24.594], [7.3, 2.492, 22.583], [4.686, 3.331, 15.49], [3.776, 2.091, 16.319], [8.555, 9.31, 18.758], [10.291, 1.312, 17.073], [3.267, 8.783, 15.759], [6.71, 3.95, 14.239], [0.212, 2.655, 15.645], [5.094, 3.039, 13.666], [1.871, 9.856, 15.788], [2.368, 7.3, 15.441], [6.802, 0.684, 18.885], [8.654, 2.456, 18.804], [4.409, 9.194, 14.377], [1.29, 3.492, 12.219], [0.077, 1.659, 14.283], [9.062, 3.419, 15.639], [7.206, 1.609, 16.28], [3.561, 3.938, 13.323], [7.427, 5.36, 13.428], [4.288, 2.765, 17.924], [7.303, 3.264, 15.766], [1.394, 6.545, 18.46], [8.319, 7.702, 16.02], [1.192, 4.129, 14.831], [9.933, 7.138, 16.678], [4.866, 5.002, 16.545]]}, "structure_after_r2SCAN": {"cell_angstrom": [10.5, 10.5, 30.0], "elements": "O O O O Si O O Si Si Si O O Si O O O O Si Si O O O O O Si Si O Si O O O O O Si Si Si O Si Si Si Si O O O O O O Si O O O O O O O O O O Si Si Si O O Si O O Si O O O Si O O O O O Hf O O Hf O O O O Hf O O O O O O O Hf O Hf O Hf O O Hf O O Hf Hf Hf Hf O Hf Hf O O Hf O O Hf O O O O O O Hf Hf O Hf O O O O O Hf Hf Hf O O Hf O Hf O O Hf O O O O Al O O W O W Al O O O O O O O O O O Al O Al O W O O W", "tags": "10110100000110001001000101100101011111111000110110010101111011101001000121111222212212211111221112221112111221121212212121112112121222221221122211111111111111111111111111", "positions_angstrom": [[1.69, 6.389, 10.767], [8.428, 9.501, 7.553], [1.26, 2.374, 9.742], [1.684, 5.698, 13.268], [6.46, 1.243, 6.076], [8.953, 4.714, 12.584], [7.334, 5.438, 5.793], [0.918, 10.482, 6.59], [5.293, 10.36, 8.321], [8.407, 6.592, 6.252], [3.147, 2.494, 6.159], [5.908, 2.476, 12.151], [6.099, 9.093, 10.745], [2.041, 4.934, 6.13], [6.105, 4.55, 8.043], [6.341, 0.931, 7.669], [5.238, 10.229, 9.921], [0.314, 2.493, 8.403], [7.405, 8.448, 8.248], [1.872, 9.404, 10.186], [0.814, 1.424, 7.313], [8.409, 8.034, 5.421], [5.873, 8.886, 7.86], [4.748, 5.161, 10.308], [0.693, 5.272, 6.997], [4.863, 10.128, 13.245], [7.354, 6.938, 17.292], [3.574, 0.929, 6.205], [9.287, 2.164, 8.796], [5.361, 2.68, 9.638], [3.861, 0.274, 7.68], [3.599, 10.082, 12.22], [2.281, 0.068, 5.692], [0.484, 9.268, 9.354], [2.207, 6.825, 12.238], [2.188, 4.147, 13.447], [6.294, 5.785, 12.415], [0.49, 6.344, 9.714], [9.03, 1.244, 10.082], [9.064, 4.154, 11.126], [2.11, 9.754, 11.755], [7.872, 6.982, 7.744], [10.147, 10.115, 5.642], [5.003, 0.852, 5.406], [6.126, 9.645, 12.293], [10.29, 7.825, 9.664], [0.218, 3.897, 7.662], [6.548, 2.513, 10.739], [1.285, 0.669, 11.891], [9.927, 5.966, 6.226], [1.153, 6.205, 8.225], [5.424, 7.641, 10.665], [7.592, 0.254, 5.416], [1.698, 8.365, 12.55], [3.555, 4.084, 8.17], [7.497, 1.163, 10.484], [3.799, 6.695, 12.298], [7.652, 3.727, 10.487], [0.955, 2.135, 11.335], [6.264, 4.364, 6.411], [5.118, 6.263, 11.459], [9.933, 10.419, 9.936], [9.974, 5.095, 10.142], [4.898, 4.13, 9.084], [9.748, 2.377, 11.253], [6.743, 2.852, 5.962], [3.355, 4.049, 6.544], [4.881, 1.01, 14.065], [0.94, 9.397, 7.794], [4.732, 4.597, 5.856], [8.635, 9.6, 5.944], [7.474, 8.797, 9.864], [4.913, 8.978, 22.851], [6.598, 6.888, 20.107], [0.88, 7.022, 20.822], [6.731, 3.936, 20.058], [1.51, 5.439, 16.716], [7.682, 0.231, 24.611], [2.384, 8.976, 22.645], [1.142, 1.978, 24.233], [7.682, 7.234, 24.622], [9.346, 5.52, 19.107], [7.682, 3.726, 24.617], [5.239, 3.732, 24.659], [4.962, 0.323, 18.84], [5.238, 7.226, 24.662], [4.917, 1.98, 22.846], [8.12, 6.438, 14.609], [5.574, 1.644, 20.316], [8.953, 3.616, 20.98], [1.149, 3.839, 20.222], [3.031, 0.327, 19.259], [6.387, 1.978, 24.24], [10.16, 8.977, 22.854], [4.909, 3.438, 19.615], [4.227, 7.966, 17.454], [7.656, 1.904, 20.475], [5.24, 0.23, 24.662], [7.633, 5.486, 22.662], [6.386, 8.978, 24.243], [1.014, 8.917, 18.404], [4.968, 5.266, 18.439], [8.588, 0.256, 17.567], [1.137, 5.478, 24.236], [10.124, 3.659, 19.134], [1.874, -0.017, 17.716], [8.534, 0.176, 21.055], [3.799, 7.228, 23.131], [6.381, 5.479, 24.243], [3.696, 4.037, 20.952], [0.576, 3.786, 17.342], [9.046, 7.23, 23.144], [6.846, 4.003, 16.938], [7.632, 8.98, 22.658], [7.941, 5.501, 20.586], [4.916, 5.48, 22.843], [10.494, 3.732, 24.664], [5.483, 9.097, 19.797], [2.435, 7.231, 24.609], [4.313, -0.016, 16.87], [10.162, 5.482, 22.85], [2.124, 5.533, 20.605], [7.586, 8.97, 20.381], [2.318, 1.715, 16.381], [3.802, 3.729, 23.128], [3.71, 6.911, 20.779], [3.265, 4.576, 16.718], [2.389, 1.981, 22.645], [5.326, 5.98, 15.571], [2.435, 3.725, 24.602], [4.867, 7.228, 19.304], [3.804, 0.228, 23.128], [9.05, 3.73, 23.143], [10.495, 0.23, 24.662], [10.164, 1.982, 22.85], [1.14, 8.976, 24.235], [8.864, 7.373, 20.958], [9.052, 0.229, 23.14], [2.435, 0.226, 24.599], [8.613, 9.11, 16.072], [10.428, 7.445, 19.214], [2.386, 5.485, 22.649], [10.493, 7.226, 24.666], [7.637, 1.984, 22.656], [4.891, 3.009, 15.527], [4.085, 1.674, 16.338], [8.867, 8.865, 18.83], [10.568, 0.908, 17.101], [3.57, 8.407, 15.838], [6.918, 3.641, 14.251], [0.528, 2.286, 15.716], [5.221, 2.818, 13.712], [2.153, 9.452, 15.909], [2.651, 6.938, 15.508], [7.112, 0.244, 18.933], [8.971, 1.989, 18.874], [4.607, 8.916, 14.386], [1.436, 3.33, 12.238], [0.472, 1.309, 14.327], [9.34, 2.974, 15.632], [7.48, 1.245, 16.33], [3.727, 3.788, 13.372], [7.497, 5.15, 13.492], [4.618, 2.33, 17.949], [7.573, 2.89, 15.755], [1.694, 6.111, 18.534], [8.558, 7.32, 16.135], [1.417, 3.835, 14.882], [10.185, 6.716, 16.733], [5.127, 4.642, 16.616]]}, "run_times": ["melt and quench of 2 cells with the learned potential PET-MAD, 64 runs (170 atoms): 2,884 to 5,459 s each on 4 vCPUs (AMD EPYC).", "r²SCAN relaxation, 127 runs (170 atoms): 126 to 1,342 s each on 16 vCPUs (AMD EPYC, Intel Xeon).", "HSE06 single point, 4 runs (170 atoms): 478 to 1,537 s each on 16 vCPUs (AMD EPYC, Intel Xeon)."]}